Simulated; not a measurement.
{"formula": "C11H13Br2N3Ni", "space_group": "P-1", "property": "effective masses", "method": {"name": "r²SCAN+rVV10 without spin–orbit coupling or phonons, as the bare bands' conductivity masses, averaged over each edge's carriers at 300 K", "program": "The DFT code and BoltzTraP2 26.3.1"}, "notes": ["A carrier's mass is the harmonic mean over directions.", "The distance to the next band is the least at one k-point, among the states within 0.1 eV of the edge.", "The moments are held in their order, which a real crystal may have lost at 300 K. Another order, even of nearly the same energy, can halve or double a heavy mass.", "Values are capped at 50 mₑ. A heavier mass is only rough, and the interpolation's noise can make it far too light.", "The remaining notes are on the crystal's structure and ground state.", "Without a U, the gap in r²SCAN+rVV10 of a compound with moments on an open d shell can be several times too narrow.", "r²SCAN+rVV10 can choose the wrong magnetic order, or give one to a crystal that really has none."], "caution": "Some of these results are doubtful; see the notes after them.", "structure": {"cell": {"a": 7.368, "b": 8.63, "c": 10.758, "alpha": 72.03, "beta": 73.13, "gamma": 84.02}, "sites": [["N", "2i", 0.0365, 0.4289, 0.2003], ["N", "2i", 0.0657, 0.2675, 0.2097], ["N", "2i", 0.3304, 0.7301, 0.6565], ["H", "2i", 0.0408, 0.7624, 0.046], ["H", "2i", 0.0714, 0.5684, 0.5992], ["H", "2i", 0.1038, 0.3859, 0.724], ["H", "2i", 0.1786, 0.0181, 0.1015], ["H", "2i", 0.2046, 0.7365, 0.1416], ["H", "2i", 0.1968, 0.2685, 0.411], ["H", "2i", 0.2846, 0.7487, 0.9669], ["H", "2i", 0.2433, 0.5698, 0.3668], ["H", "2i", 0.3682, 0.1266, 0.9703], ["H", "2i", 0.3977, 0.4486, 0.9396], ["H", "2i", 0.3899, 0.0462, 0.1382], ["H", "2i", 0.4289, 0.3332, 0.6874], ["H", "2i", 0.4801, 0.0892, 0.3845], ["Ni", "2i", 0.1109, 0.8963, 0.648], ["C", "2i", 0.1073, 0.5184, 0.6963], ["C", "2i", 0.1653, 0.5221, 0.0929], ["C", "2i", 0.1738, 0.7013, 0.0604], ["C", "2i", 0.2141, 0.2589, 0.1044], ["C", "2i", 0.2799, 0.4159, 0.0293], ["C", "2i", 0.2917, 0.1034, 0.0773], ["C", "2i", 0.3046, 0.5714, 0.6764], ["C", "2i", 0.3358, 0.32, 0.3832], ["C", "2i", 0.362, 0.4842, 0.3601], ["C", "2i", 0.4553, 0.4605, 0.6705], ["C", "2i", 0.4933, 0.2175, 0.3716], ["Br", "2i", 0.1467, 0.8838, 0.4128], ["Br", "2i", 0.22, 0.0589, 0.7577]], "relaxed_in": "r²SCAN+rVV10", "starting_structure": "a measured one from the Crystallography Open Database"}, "values": {"electron_mass_mₑ": "over 50", "electron_masses_by_direction_mₑ": {"at 21° from the normal to the bc plane": "over 50", "at 19° from the normal to the ac plane": "over 50", "at 10° from c": "over 50"}, "electron_density_of_states_mass_mₑ": 20, "effective_density_of_conduction_states_at_300_K_per_cm3": 2.3e+21, "distance_to_the_next_conduction_band_of_its_spin_eV": 0.01, "hole_mass_mₑ": "over 50", "hole_masses_by_direction_mₑ": {"at 17° from [101]": 36, "at 13° from [1−1−1]": "over 50", "at 18° from [11−1]": "over 50"}, "hole_density_of_states_mass_mₑ": 13, "effective_density_of_valence_states_at_300_K_per_cm3": 1.1e+21, "distance_to_the_next_valence_band_of_its_spin_eV": 0.02}, "ground_state": {"method": "r²SCAN+rVV10", "program": "dft", "energy_above_hull_meV_per_atom": 192, "magnetic_order": "antiferromagnetic"}, "notes_on_the_results": {"notes": ["Electrons: 1800 mₑ at 21° from the normal to the bc plane, 2400 at 19° from the normal to the ac plane and 5600 at 10° from c, with a harmonic mean of 2600. Their density-of-states mass, with all bands and valleys, is 20.4 mₑ. At the edge's own wavevector, the next band of its spin lies 0.01 eV higher. Among the states within 0.1 eV of the edge, that vertical distance is no smaller.", "Holes: 36.2 mₑ at 17° from [101], 120 at 13° from [1−1−1] and 170 at 18° from [11−1], with a harmonic mean of 71. Their density-of-states mass, with all bands and valleys, is 12.7 mₑ. At the edge's own wavevector, the next band of its spin lies 0.08 eV lower. Among the states within 0.1 eV of the edge, that vertical distance falls to about 0.02 eV.", "The gap of these bands, 1.97 eV, is well under HSE06's, 3.72, but HSE06 can overstate the gaps of such compounds, so either may be the nearer.", "The magnetic cell is twice as large as the crystal's primitive cell. That folds the bands, so the next band can be the same one, brought from another wavevector."], "on_the_method": {"known_error": "We have no test on magnets or on crystals of molecules or on bands as narrow as its electrons' and holes', whose masses depend strongly on the functional, and whose real carriers often hop as small polarons."}}, "run_times": {"this_property": ["r²SCAN+rVV10 single point with band energies, 7 runs (120 atoms, 48 k-points, spin-polarised): from 87 s (bands at 1 k-point) to 14 min (bands at 160 k-points) on 16 vCPUs, summing to 48 min.", "BoltzTraP2, band interpolation and Boltzmann transport (120 atoms, 20 bands, 46 irreducible k-points): 4 s on 4 vCPUs (Intel Xeon).", "Together these used 13 vCPU-hours."]}}